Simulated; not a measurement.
{"kind": "a ferroelectric domain wall in a random alloy", "material": "Al₀.₆₆₇Sc₀.₁₆₇Ga₀.₁₆₇N", "phase": "wurtzite (P6₃mc), whose non-polar parent has flat hexagonal layers. That phase is assumed, and needn't be the stable one, nor switch in practice", "condition": "on its own relaxed lattice", "wall": "180° wall on (10-10), the zigzag inversion boundary IDB*", "method": "Plane-wave PAW DFT at 0 K, with no applied field and no zero-point energy, in the DFT code, whose builds are named with the runs below. The main method is r²SCAN+rVV10, on whose forces the structures were relaxed. The periodic cell has 216 sites and two walls, and is 25 Å long. It holds one random arrangement (number 1), with the guests spread evenly over the planes, and its lattice is the single domain's, relaxed in the host's shape. The wall's energy is the mean of four walls, from two cells in which the domains have changed places, so that the alloy's local preference for either domain cancels. One wall was then put at four places, 2.8 Å apart, which climbing elastic bands join, with the wall held flat, so that all the rows of atoms in one plane reverse together. A wall that moves row by row meets lower barriers. The learned potential PET-MAD proposed starts and steps. It relaxed 6 shaken copies of each single domain, 11 of each place of the wall and several starting paths for each band, and DFT tried the lowest. A copy of a single domain in which a row had reversed wasn't counted, though in a rich alloy one can be lower. The values in r²SCAN, PBEsol, LDA and HSE06 are single points on the main method's structures, stretched as each one's lattice of the pure host is, which tend to agree better than separate relaxations would. In a rich alloy the pure host's stretch leaves the other methods under stress. The DFT code's energies are on a shifted 2×2×1 k-mesh, at a cutoff of 540 eV (510 in HSE06). Its search for lower electronic states was on for each of those points, which were closed shells, without spin.", "numerical_checks": "One arrangement in a small cell is only a sample. Along one series of AlScN the wall's energy strayed from a smooth trend by up to about 20%. Barriers hold only for the cell that is named, since in AlN eight lone defects' effects on one changed by 100% of their mean size, on average, in a cell of twice the area.", "series": ["The 180° wall on (10-10), the zigzag inversion boundary IDB*, in AlN alloyed with Sc and Ga in the ratio 1:1, in arrangement 1, changing the share of its Al that is replaced", "The 180° wall on (10-10), the zigzag inversion boundary IDB*, in AlN with about 33% of its Al replaced, in arrangement 1, changing the guests"], "lab_check": "No measured barrier or binding energy was found, nor any directly measured wall energy, so those are unchecked. The main method met five of six marks on walls' structure and gap, which were set beforehand. At GaN's (10-10) wall one domain's Ga layers lie 7.5 pm along c from the other's N layers, against a measured 8 ± 1 (7% less), and the wall expands by 4.7 pm, against 0 ± 4, which is the miss (1.7% of the planes' spacing; Labat et al., doi:10.1021/acsnano.5b03857). That plane is lower than (11-20), as is seen. The gap there is unchanged within 0.4%, where luminescence suggests a fall of 0.55% (arXiv:1607.04036). That met its mark only barely, so small changes of a gap shouldn't be trusted. In GaN with 31% Sc, the steps between facing columns are 2% larger for the metals, and 15% smaller for N, than those imaged in a film that its authors modelled at that share (arXiv:2312.08645).", "wall_energy_mJ_per_m2": {"r²SCAN+rVV10": 216, "r²SCAN": 206, "PBEsol": 205, "LDA": 216, "HSE06": 203}, "mean_barrier_of_the_three_steps_in_both_directions_mJ_per_m2": {"r²SCAN+rVV10": 454, "r²SCAN": 454, "PBEsol": 413, "LDA": 433, "HSE06": 449}, "agreement": "The methods agree on the sign of the wall's energy, and span 6% of the largest value. The methods agree on the sign of the mean barrier to one step of the wall, and span 9% of the largest value.", "frame": "The wall lies in the xy plane, with the domain A above it and B below, and a step moves it upwards, so that B grows. From the non-polar parent, A's cations are shifted against its anions towards +x, and B's towards −x, and at a 90° wall both towards +z as well. A row is a line of atoms along x.", "steps": [{"band": 1, "cations_in_the_rows_that_reverse": {"Al": 8, "Sc": 2, "Ga": 2}, "barrier_upwards_and_downwards_eV": {"r²SCAN+rVV10": [2.724, 2.86], "r²SCAN": [2.724, 2.86], "PBEsol": [2.482, 2.596], "LDA": [2.576, 2.682], "HSE06": [2.687, 2.835]}}, {"band": 2, "cations_in_the_rows_that_reverse": {"Al": 8, "Sc": 2, "Ga": 2}, "barrier_upwards_and_downwards_eV": {"r²SCAN+rVV10": [2.699, 2.499], "r²SCAN": [2.709, 2.511], "PBEsol": [2.488, 2.305], "LDA": [2.56, 2.372], "HSE06": [2.697, 2.488]}}, {"band": 3, "cations_in_the_rows_that_reverse": {"Al": 8, "Sc": 2, "Ga": 2}, "barrier_upwards_and_downwards_eV": {"r²SCAN+rVV10": [2.794, 2.844], "r²SCAN": [2.796, 2.844], "PBEsol": [2.553, 2.601], "LDA": [2.635, 2.684], "HSE06": [2.747, 2.79]}}], "in_r²SCAN+rVV10": {"lattice_Å": {"a": 3.189, "c": 5.047}, "shift_between_the_domains_as_a_share_of_the_pure_host's": 0.987, "wall's_area_in_the_cell_Å2": 96.6, "pure_host's_wall_energy_mJ_per_m2": 257, "bonds_and_charges": {"about": "An ion's neighbours are the counter-ions within 1.27 times the mean of its three shortest bonds.", "in_a_single_domain": {"Al": {"ions_by_number_of_neighbours": {"4": 72}, "shortest_mean_longest_bond_Å": [1.853, 1.901, 1.976], "least_and_most_Bader_charge": [2.49, 2.5]}, "N": {"least_and_most_Bader_charge": [-2.5, -1.72]}, "Sc": {"ions_by_number_of_neighbours": {"4": 18}, "shortest_mean_longest_bond_Å": [2.025, 2.06, 2.1], "least_and_most_Bader_charge": [1.87, 1.9]}, "Ga": {"ions_by_number_of_neighbours": {"4": 18}, "shortest_mean_longest_bond_Å": [1.914, 1.956, 2.031], "least_and_most_Bader_charge": [1.63, 1.65]}}, "within_2.9_Å_of_the_walls": {"Al": {"ions_by_number_of_neighbours": {"4": 32}, "shortest_mean_longest_bond_Å": [1.832, 1.895, 2.012], "least_and_most_Bader_charge": [2.49, 2.5]}, "N": {"least_and_most_Bader_charge": [-2.51, -1.76]}, "Sc": {"ions_by_number_of_neighbours": {"4": 8}, "shortest_mean_longest_bond_Å": [2.01, 2.065, 2.134], "least_and_most_Bader_charge": [1.88, 1.91]}, "Ga": {"ions_by_number_of_neighbours": {"4": 8}, "shortest_mean_longest_bond_Å": [1.909, 1.949, 2.094], "least_and_most_Bader_charge": [1.63, 1.67]}}}}, "gap_on_the_k-mesh,_which_misses_Γ,_in_a_single_domain_and_with_the_walls_eV": {"r²SCAN+rVV10": [4.44, 4.36], "HSE06": [5.35, 5.27]}, "structure_in_r²SCAN+rVV10": {"about": "The atoms within 2.9 Å of the plane where the domains were joined, in Å.", "cell": [[10.094, 0.0, 0.0], [0.0, 9.568, 0.0], [-0.053, 1.569, 24.91]], "atoms": ["Al -0.389 6.356 -1.806", "N 2.862 6.510 -1.811", "Al -0.352 -0.089 -1.888", "N 2.677 -0.096 -1.869", "Al -0.377 3.269 -1.872", "N 2.894 3.079 -1.925", "Al 4.736 6.373 -1.840", "N 7.808 6.331 -1.869", "Sc 4.746 -0.001 -1.828", "N 7.834 0.006 -1.849", "Al 4.768 3.177 -1.852", "N 7.820 3.223 -1.888", "Al 2.143 7.968 -0.919", "N 0.199 7.940 -0.906", "Ga 2.111 1.547 -1.079", "N 0.121 1.594 -1.202", "Sc 2.275 4.776 -0.947", "N 0.142 4.787 -0.880", "Ga 7.267 7.945 -0.943", "N 5.302 7.855 -0.881", "Al 7.342 1.628 -0.985", "N 5.448 1.703 -0.924", "Al 7.223 4.773 -0.976", "N 5.260 4.783 -0.980", "Al 0.328 7.933 1.010", "N 2.260 7.937 0.979", "Sc 0.089 1.560 0.881", "N 2.180 1.490 0.833", "Al 0.314 4.840 1.015", "N 2.216 4.886 1.058", "Al 5.393 7.953 0.985", "N 7.298 7.997 1.016", "Al 5.506 1.609 0.927", "N 7.518 1.597 0.948", "Al 5.381 4.796 0.927", "N 7.308 4.754 0.928", "Ga 2.877 9.569 1.808", "N -0.319 9.407 1.945", "Sc 2.772 3.130 1.872", "N -0.234 3.316 1.948", "Al 2.878 6.398 1.870", "N -0.250 6.387 1.886", "Al 7.910 9.533 1.884", "N 4.869 9.601 1.820", "Al 7.955 3.237 1.863", "N 4.858 3.168 1.703", "Ga 7.915 6.367 1.846", "N 4.790 6.379 1.839"]}, "run_times": ["r²SCAN+rVV10 relaxation of the unit cell, with starts or steps proposed by the learned potential PET-MAD, and its Berry phases (4 atoms): 26 s on 8 vCPUs (AMD EPYC).", "r²SCAN+rVV10 relaxations and elastic bands of a clean wall in the DFT code, with starts or steps proposed by the learned potential PET-MAD (36 atoms): 259 s on 8 vCPUs (AMD EPYC).", "r²SCAN+rVV10 single points, with a search for lower electronic states (36 atoms): 39 s on 8 vCPUs (AMD EPYC).", "r²SCAN+rVV10 relaxations of the alloy's two single domains, in the DFT code, with starts or steps proposed by the learned potential PET-MAD (216 atoms): 390 s on 16 vCPUs (Intel Xeon).", "r²SCAN+rVV10 relaxations of the alloy with the wall at one place, in the DFT code, with starts or steps proposed by the learned potential PET-MAD, 5 runs (216 atoms): 265 to 351 s each on 16 vCPUs (AMD EPYC, Intel Xeon).", "r²SCAN+rVV10 elastic bands of one step of the wall, in the DFT code, with starts or steps proposed by the learned potential PET-MAD, 3 runs (216 atoms): 1,073 to 2,514 s each on 16 vCPUs (AMD EPYC).", "r²SCAN+rVV10 single points, with a search for lower electronic states (216 atoms): 1,469 s on 16 vCPUs (AMD EPYC).", "r²SCAN relaxation of the unit cell, with starts or steps proposed by the learned potential PET-MAD, and its Berry phases (4 atoms): 22 s on 8 vCPUs (AMD EPYC).", "r²SCAN single points, with a search for lower electronic states (216 atoms): 1,100 s on 16 vCPUs (AMD EPYC).", "PBEsol relaxation of the unit cell, with starts or steps proposed by the learned potential PET-MAD, and its Berry phases (4 atoms): 20 s on 8 vCPUs (AMD EPYC).", "PBEsol single points, with a search for lower electronic states (216 atoms): 350 s on 16 vCPUs (AMD EPYC).", "LDA relaxation of the unit cell, with starts or steps proposed by the learned potential PET-MAD, and its Berry phases (4 atoms): 17 s on 8 vCPUs (AMD EPYC).", "LDA single points, with a search for lower electronic states (216 atoms): 372 s on 16 vCPUs (AMD EPYC).", "HSE06 relaxation of the unit cell, with starts or steps proposed by the learned potential PET-MAD (4 atoms): 19 s on 8 vCPUs (AMD EPYC).", "HSE06 single points, with a search for lower electronic states (216 atoms): 142 s on one H200."]}